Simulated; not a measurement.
{"formula": "CsKSiSeS2", "space_group": "C2/m", "property": "relaxed structure and formation energy", "method": {"name": "r²SCAN+rVV10", "program": "dft"}, "notes": ["A learned potential took the relaxation's first steps, and DFT finished it. No distortion of lower symmetry was looked for, except any that an order of spins or orbitals brings, so the crystal may be unstable against one.", "The hull is built from a list of measured and predicted phases of these elements, in the same method. Most of those were relaxed by a learned potential and then loosely by DFT, which in a few left the potential's cell as it was.", "A label such as S1 counts that element's sites, in the structure's order.", "The formation energy is relative to bcc Cs, bcc K, diamond Si, trigonal Se and orthorhombic S₈.", "Our list of phases has no other structure of this formula, so none was compared.", "The gap in r²SCAN+rVV10 is typically 20 to 30% too narrow, by our tests."], "values": {"formation_energy_eV_per_atom": -1.278, "energy_above_hull_meV_per_atom": 2, "cohesive_energy_eV_per_atom": 3.84, "band_gap_eV": 2.88, "gap_is_direct": false, "least_direct_gap_eV": 2.95, "density_g_per_cm3": 3.11, "volume_Å3_per_atom": 30.56, "magnetic_order": "none", "dimensions_of_bonding": 3, "is_polar": false, "nearest_neighbours_Å": {"Si–S": 2.08, "Si–Se": 2.22, "K–S": 3.17, "Cs–S": 3.51}, "neighbours": {"Cs": "5 S (1 at 3.51, 2 at 3.52 and 2 at 3.68 Å) and 2 Se at 3.53 and 3.59 Å", "K": "4 S (1 at 3.17, 1 at 3.21 and 2 at 3.58 Å) and 3 Se (1 at 3.27 and 2 at 3.49 Å)", "Si": "3 S (1 at 2.08 and 2 at 2.21 Å) and 1 Se at 2.22 Å [SiS₃Se tetrahedron, angles 94 to 115°]", "Se": "1 Si at 2.22 Å, 3 K (1 at 3.27 and 2 at 3.49 Å) and 2 Cs at 3.53 and 3.59 Å", "S1": "2 Si at 2.21 Å (86° apart), 2 K at 3.58 Å and 2 Cs at 3.68 Å", "S2": "1 Si at 2.08 Å, 2 K at 3.17 and 3.21 Å and 3 Cs (1 at 3.51 and 2 at 3.52 Å)"}, "shortest_distances_of_other_pairs_Å": {"Si–Si": 3.02, "K–Si": 3.81}, "lowest_mixture_of_other_formulas": [{"formula": "K2SiS3", "space_group": "C2/m", "share_of_atoms": 0.5, "formation_energy_eV_per_atom": -1.309, "structure_is_by_analogy": true}, {"formula": "Cs2SiSe2S", "space_group": "C2/m", "share_of_atoms": 0.5, "formation_energy_eV_per_atom": -1.249, "structure_is_from": "OQMD"}], "energy_above_that_mixture_meV_per_atom": 2}, "structure": {"cell": {"a": 13.539, "b": 6.922, "c": 9.914, "beta": 127.87}, "sites": [["Cs", "4i", 0.2101, 0, 0.8282], ["K", "4i", 0.423, 0, 0.637], ["Si", "4i", 0.1198, 0, 0.1813], ["Se", "4i", 0.1173, 0, 0.4027], ["S", "4g", 0, 0.2331, 0], ["S", "4i", 0.2962, 0, 0.2418]], "relaxed_in": "r²SCAN+rVV10", "before_relaxation": {"source": "a calculated one from the Open Quantum Materials Database", "space_group": "C2/m", "cell": {"a": 13.838, "b": 7.06, "c": 10.154, "beta": 127.99}, "sites": [["Cs", "4i", 0.2067, 0, 0.8227], ["K", "4i", 0.4184, 0, 0.6264], ["Si", "4i", 0.1185, 0, 0.1765], ["Se", "4i", 0.1167, 0, 0.3959], ["S", "4g", 0, 0.2306, 0], ["S", "4i", 0.2916, 0, 0.234]]}}, "notes_on_the_results": {"notes": ["Through its 1 Se and 3 S, Si shares an edge with 1 Si. That count leaves out Cs and K.", "No moments survive from a start with parallel spins.", "The band gap is indirect, from the zone-boundary point k = (1, 0, 0) to the zone-boundary point k = (1, 0, −0.5). The least direct gap lies at the zone-boundary point k = (1, 0, −0.5). Here k is in the reciprocal axes of the conventional cell."], "on_the_method": {"known_error": "On compounds with a large volume per atom in our tests, it missed measured formation enthalpies by 0.06 eV per atom and volumes by 1.7% on average. Its competing phases and elements may have used any of our builds. Put on one zero, their energies agreed within 0.13 meV per atom in nine of ten, but about one magnetic run in fifty ended in another state."}}, "run_times": {"relaxation_and_ground_state": ["The learned potential PET-MAD, first guess at the structure, which DFT may not use (12 atoms): 12 s on 4 vCPUs (AMD EPYC).", "r²SCAN+rVV10 single point (12 atoms, 36 k-points, spin-polarised): 26 s on 4 vCPUs (Intel Xeon).", "r²SCAN+rVV10 single point (12 atoms, 108 k-points): 10 s on 16 vCPUs (Intel Xeon).", "r²SCAN+rVV10 relaxation (12 atoms, 36 k-points, 6 steps): 6 s on 16 vCPUs (AMD EPYC).", "r²SCAN+rVV10 single point with band energies (12 atoms, 36 k-points, bands at 62 k-points): 13 s on 16 vCPUs (Intel Xeon).", "r²SCAN+rVV10 single point with band energies (12 atoms, 36 k-points, bands at 10 k-points): 16 s on 4 vCPUs (Intel Xeon).", "Together these used 11 vCPU-minutes."]}}